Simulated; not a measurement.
{"formula": "CuAlTeSe", "space_group": "Cc", "property": "point defect", "of": {"defect": "Se vacancy"}, "method": {"name": "DD-RSH-CAM supercell at one k-point, with the atoms held where r²SCAN left them after a search in PBEsol, and corrected for its size", "program": "VASP 6.6.1, with our DFT code for the band gap and the permittivities, and pydefect 0.10.1 for the correction", "known_error": "Seven anion vacancies' levels were 0.2 eV from measured ones on average."}, "notes": ["Charges from +2 to −4 were calculated, in a supercell of 48 atoms whose images lie 10.8 Å apart. There, at one mean-value k-point, away from Γ, VASP relaxed 20 defect structures with PBEsol, and then, with r²SCAN, the best at each charge that the defect held. A relaxation stops, often at its first step in the second functional, once it is predicted to gain under 4 meV more in the first or 8 meV in the second, and that gain is counted. One that runs out of steps may have up to 50 meV left. The size correction (after Kumagai and Oba) uses a static permittivity of 9.6 to 9.9 by axis.", "Only the nearest neighbours are listed, so longer bonds may be left out.", "The remaining notes are on the crystal's structure and ground state.", "r²SCAN puts Cu's and Ag's filled d levels too high, so such a compound's gap is typically 0.6 to 1.1 eV too narrow, and can close."], "caution": "Some of these results are doubtful; see the notes after them.", "structure": {"cell": {"a": 8.228, "b": 8.225, "c": 7.037, "beta": 124.99}, "sites": [["Cu", "4a", 0, 0.1375, 0], ["Al", "4a", 0.0245, 0.3869, 0.499], ["Te", "4a", 0.1355, 0.1218, 0.7498], ["Se", "4a", 0.1385, 0.3758, 0.2491]], "relaxed_in": "r²SCAN", "starting_structure": "a calculated one from the Open Quantum Materials Database"}, "values": {"host_band_gap_eV": 2.72, "stable_charges": [2, 0, -1, -2], "transition_levels": [{"charges": "+2/0", "above_valence_band_eV": 0.62, "below_conduction_band_eV": 2.1}, {"charges": "0/-1", "above_valence_band_eV": 1.37, "below_conduction_band_eV": 1.35}, {"charges": "-1/-2", "above_valence_band_eV": 1.94, "below_conduction_band_eV": 0.78}]}, "ground_state": {"method": "r²SCAN", "program": "our DFT code", "energy_above_hull_meV_per_atom": 16, "magnetic_order": "none"}, "notes_on_the_results": {"notes": ["VASP then ran DD-RSH-CAM on six of the defect's structures and on the perfect cell, with the atoms held. Those are the states that were stable in r²SCAN or might become so, and the hybrid hasn't tested any other charge. The valence-band top is the perfect cell's highest level, moved by r²SCAN's step from its k-point to the true top, and the gap of 2.7 eV is DD-RSH-CAM's by our DFT code. These values leave out spin–orbit coupling, which narrows the ground state's gap by 0.05 eV. DD-RSH-CAM's share of exact exchange falls from 100% at short range to 13% at long range, which is the inverse of the crystal's electronic permittivity, and is half way between at 0.4 Å. In our tests DD-RSH-CAM gives Cu₂O its measured gap, but makes those of CuCl, CuBr and CuI 0.5 to 0.8 eV too wide.", "As the Fermi level rises through the gap, the defect's charge goes from +2 to 0, then −1, then −2. (+2/0) lies 0.62 eV above the valence-band top and 2.10 eV below the conduction-band bottom. It takes more than one electron at once (negative U), and there the charge +1 lies 0.85 eV higher. (0/−1) lies 1.37 eV above the valence-band top and 1.35 eV below the conduction-band bottom. (−1/−2) lies 1.94 eV above the valence-band top and 0.78 eV below the conduction-band bottom.", "Counting from the valence-band top, the study from r²SCAN's energies, in HSE06's gap of 2.2 eV, has (+2/0) at 0.22 eV; (0/−1) at 1.18 eV; (−1/−2) at 1.69 eV. That puts (+2/0) 1.94 eV, (0/−1) 0.98 eV and (−1/−2) 0.47 eV below HSE06's conduction-band bottom.", "At a charge of +2, one Al atom nearby moves 1.1 Å away from the site, and then has 1 Se at 2.32 Å, 2 Te at 2.56 Å and 1 Cu at 2.78 Å, while one other Al atom moves 0.9 Å away from the site. At a charge of 0, one Cu atom nearby moves 1.2 Å towards the site, and then has 1 Cu at 2.48 Å, 2 Al at 2.66 Å and 2 Te at 2.78 to 2.98 Å, while one other Cu atom moves 0.9 Å towards the site. At a charge of −1, with one unpaired electron and 61% of the atoms' spin on two Al, two Cu and one Te, one Cu atom nearby moves 1.4 Å towards the site, and then has 1 Cu at 2.43 Å, 2 Al at 2.48 to 2.54 Å and 1 Te at 2.77 Å, while one other Cu atom moves 1.0 Å towards the site. At a charge of −2, one Cu atom nearby moves 1.7 Å towards the site, and then has 2 Al at 2.33 to 2.42 Å and 1 Cu at 2.46 Å, while one other Cu atom moves 0.9 Å towards the site.", "At a charge of 0, DD-RSH-CAM leaves a force of 0.7 eV/Å, net of any in the perfect cell, on an atom, so that state might gain up to some tenths of an eV by relaxing."]}, "run_times": {"this_property": ["Our DFT code, r²SCAN DFPT permittivity and Born charges with their ground state (8 atoms, 75 k-points, 320-point k-mesh for the density and further k-points of its own for the field's response): 65 s on 16 vCPUs (AMD EPYC).", "Our DFT code, RPA@r²SCAN dielectric matrix at one q-point with its ground state (8 atoms, 4 k-points, 814 empty bands, 150 eV screening cutoff): 33 s on 16 vCPUs (Intel Xeon).", "Our DFT code, DD-RSH-CAM single point (8 atoms, 60 k-points): 2.3 min on 16 vCPUs (Intel Xeon).", "Our DFT code, DD-RSH-CAM's screened stand-in single point with band energies (8 atoms, 60 k-points, bands at 3 k-points): 4.9 min on 16 vCPUs (Intel Xeon).", "Our DFT code, r²SCAN single point (8 atoms, 60 k-points): 10 s on 4 vCPUs (Intel Xeon).", "Our DFT code, HSE06 single point with band energies (8 atoms, 60 k-points, bands at 3 k-points): 89 s on 16 vCPUs (Intel Xeon).", "Our DFT code, r²SCAN single point with band energies (8 atoms, 100 k-points, bands at 4 k-points): 20 s on 4 vCPUs (Intel Xeon).", "Our DFT code, r²SCAN DFPT Γ-point phonons, permittivity and Born charges with their ground state (8 atoms, 75 k-points, 320-point k-mesh for the density and further k-points of its own for the field's response): 83 s on 16 vCPUs (AMD EPYC).", "pydefect, finite-size charge corrections, 27 runs: 2 to 3 s each on 4 vCPUs, summing to 57 s.", "Its runs, timed or not, include those on the perfect crystal, and the semilocal search for the defect's structures."]}}